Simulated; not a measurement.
{"material": "amorphous SiO₂/largely crystalline HfO₂ with an oxide layer of 75% Zr and 25% Ga", "family": "dipole layers between amorphous silica and largely crystalline hafnia", "design": {"dopant": "Ga", "codopant": "Zr", "share": 75}, "added_cations_1e14_per_cm2": {"Ga": 1.81, "Zr": 5.44}, "method": "Learned potentials made this structure. NEP89 quenched the two films, and PET-MAD relaxed them, and then, with every mass set to 25 u, melted the middle of the stack at 5000 K, held it at 3200 K for 4.5 ps, cooled it to 1400 K in 9 ps and then to 100 K, and relaxed it. r²SCAN at 500 eV (PAW, Γ point, dipole correction) then relaxed it for up to 12 steps, towards 0.12 eV/Å. Atoms tagged 0 stayed where the potentials put them, and those tagged 2 moved as one body. The undoped stacks' and crystalline oxides' values were calculated beforehand in the DFT code, with the same PAW files. A threshold shift is the vacuum step of a blank, which is the same stack with a layer of HfO₂, less this stack's.", "check_against_measurements": "This method missed its check: for six elements, differences between mean shifts were 0.32 V off, where 0.25 was allowed and predicting no change gives 0.44. That supports a large change's direction, and not its size. The other quantities are unchecked. No measured shift was compared for Ga. No measured shift was compared for Zr.", "limits": "There is no silicon channel, gate metal or fixed charge, and the layer was put at the interface by hand. The potentials have no explicit long-range electrostatics. PET-MAD's energies favour large dipoles more than r²SCAN's do, so it probably exaggerates differences between layers. The slab's free faces can set its gap. The melt's height is fixed by an assumed volume for each oxide, which the added thickness mostly repeats.", "note": "This is one small glass. Its step scatters from glass to glass by 0.6 to 1.2 V, depending on the layer, so only the mean of many is a prediction. A state's shares are as the DFT code divides it among the atoms, and another division would give other shares.", "zero_of_the_shifts": "The blank only adds HfO₂ to HfO₂, which should shift nothing, yet its vacuum step lies 0.26 ± 0.05 V from that of the stack with no layer, for an unknown cause. So the zero of these shifts is unsure by about that much, and those from the blank were mostly more negative than the measured ones. This layer's mean shift is negative from the blank and positive from the stack with no layer, so the calculation doesn't show which way it moves a threshold.", "threshold_shift_of_all_cells_V": {"mean": -0.152, "standard_error": 0.068, "cells": 128, "mean_from_the_stack_with_no_layer": 0.113}, "r2SCAN": {"vacuum_step_hafnia_less_silica_eV": -0.483, "slab_gap_eV": 4.002, "highest_filled_state_shares": {"O": 0.95, "Si": 0.0, "Hf": 0.05, "Ga": 0.0, "Zr": 0.0}, "lowest_empty_state_shares": {"O": 0.35, "Si": 0.04, "Hf": 0.06, "Ga": 0.03, "Zr": 0.52}, "threshold_shift_V": -0.746, "largest_force_left_eV_per_angstrom": 0.091, "dopants": {"Ga": {"effective_coordination_number": 3.85, "oxygen_bond_angstrom": 1.832, "share_of_its_oxygens_on_Si": 0.25, "share_of_its_oxygens_on_Hf": 0.38}, "Zr": {"effective_coordination_number": 4.98, "oxygen_bond_angstrom": 2.054, "share_of_its_oxygens_on_Si": 0.22, "share_of_its_oxygens_on_Hf": 0.67}}, "Si_O_Si_bridges": 45, "oxygens_on_one_Si": 6, "O_O_bonds": 0}, "structure_from_the_learned_potentials": {"cell_angstrom": [10.5, 10.5, 29.0], "elements": "O Si O O Si Si O O O O O Si O Si O Si O O Si O O O O Si Si O Si O Si O Si O O O Si Si O O Si O O O Si O Si O Si Si Si O O O Si Si O O O Si O O O O O O O Si O O O O O O O O O Hf Hf O O O O O O O O Hf O O O O O O O Hf O O O O O O Hf Hf O O O O Hf O Hf Hf O O O Hf Hf O O O O Hf O O O Hf O Hf O O O Hf Hf Hf O Hf O Hf O Hf Hf Hf Hf O O Hf O Ga O Zr Zr O O Zr O O O O Ga Zr O O Zr O O Zr O O O", "tags": "10000011001001100010110110111100101010111001000100110000111000100000101021221112222212211222121221111221111112211112122111212222222222111122111111111111111111111111111", "positions_angstrom": [[8.461, 9.154, 9.54], [5.124, 1.172, 6.166], [5.323, 3.706, 8.504], [8.865, 1.651, 5.868], [7.66, 2.62, 6.387], [10.136, 1.412, 6.839], [7.912, 0.722, 12.276], [3.807, 0.642, 10.178], [8.237, 4.099, 6.135], [4.528, 6.225, 8.51], [2.05, 10.234, 16.044], [8.641, 9.618, 7.995], [7.549, 8.554, 5.144], [5.01, 0.988, 11.186], [4.414, 1.696, 12.496], [0.167, 6.698, 8.53], [8.772, 8.165, 7.293], [3.753, 8.69, 8.971], [2.972, 10.052, 9.355], [9.89, 0.076, 7.717], [9.325, 4.267, 10.064], [5.675, 10.105, 11.684], [0.75, 8.021, 7.733], [0.636, 6.724, 11.392], [1.24, 9.634, 11.918], [2.434, 0.303, 8.029], [7.6, 8.008, 10.347], [8.001, 6.436, 10.432], [2.161, 4.086, 10.922], [3.408, 4.254, 9.928], [5.025, 7.752, 8.554], [9.002, 6.321, 5.325], [6.063, 1.841, 10.258], [10.246, 2.674, 7.867], [9.397, 1.179, 11.776], [6.013, 2.256, 8.7], [10.332, 10.371, 11.935], [3.163, 4.462, 7.106], [10.121, 2.939, 9.511], [2.336, 3.411, 12.385], [7.707, 8.526, 11.869], [3.552, 1.296, 5.785], [1.809, 5.321, 6.804], [9.784, 2.384, 12.744], [9.44, 5.14, 6.353], [1.423, 5.681, 8.357], [2.34, 0.419, 6.42], [8.66, 5.192, 11.227], [8.935, 7.883, 5.685], [7.305, 10.165, 7.271], [1.806, 9.637, 10.413], [1.788, 5.651, 11.262], [4.047, 4.688, 8.498], [1.264, 8.144, 6.184], [5.156, 1.198, 7.803], [0.493, 4.634, 6.084], [6.141, 7.987, 9.676], [7.032, 9.858, 12.522], [9.451, 1.636, 10.208], [9.471, 5.82, 7.831], [0.996, 1.225, 6.014], [10.416, 8.448, 5.281], [9.912, 5.96, 12.222], [2.024, 6.709, 5.938], [6.22, 2.295, 5.675], [6.49, 9.203, 6.223], [7.465, 2.416, 7.992], [5.609, 8.139, 7.078], [10.473, 7.187, 10.022], [2.268, 9.375, 5.897], [1.109, 3.185, 10.089], [5.518, 10.246, 5.488], [4.381, 5.03, 23.806], [4.53, 2.992, 17.628], [6.866, 10.278, 22.039], [8.34, 3.279, 23.425], [10.091, 6.656, 19.365], [10.492, 2.127, 17.758], [9.528, 9.909, 15.048], [1.616, 3.276, 22.04], [4.383, 8.528, 23.803], [6.863, 3.28, 22.043], [9.588, 3.287, 21.838], [4.384, 1.529, 23.803], [0.41, 4.996, 20.153], [5.751, 5.03, 22.333], [4.341, 10.281, 21.846], [1.757, 3.778, 17.421], [6.373, 5.863, 15.424], [1.616, 6.776, 22.042], [1.941, 1.524, 23.853], [9.636, 1.531, 23.792], [6.946, 8.284, 16.482], [0.502, 5.026, 22.325], [0.94, 7.171, 17.991], [7.195, 8.53, 23.854], [1.94, 5.023, 23.855], [0.286, 1.482, 20.24], [5.448, 5.07, 20.219], [2.878, 0.411, 18.356], [4.531, 3.363, 19.651], [0.505, 8.525, 22.322], [4.337, 6.781, 21.847], [8.053, 10.108, 19.113], [5.324, 1.581, 20.154], [3.13, 8.56, 19.533], [2.838, 2.035, 17.013], [4.188, 8.392, 14.524], [5.495, 3.982, 15.99], [0.506, 1.525, 22.322], [7.196, 1.528, 23.853], [5.416, 10.0, 18.041], [1.346, 2.12, 15.371], [9.846, 10.288, 19.699], [7.948, 5.881, 16.812], [1.941, 8.527, 23.853], [0.149, 8.496, 20.159], [6.865, 6.778, 22.043], [1.618, 10.276, 22.037], [4.375, 6.797, 19.68], [8.936, 7.213, 15.34], [5.537, 6.997, 18.07], [9.634, 5.031, 23.799], [0.819, 3.184, 19.335], [9.636, 8.527, 23.794], [8.342, 6.777, 23.426], [4.336, 3.284, 21.848], [9.588, 6.78, 21.838], [7.194, 5.028, 23.856], [3.086, 3.275, 23.432], [8.342, 10.277, 23.423], [5.753, 1.528, 22.332], [9.591, 10.279, 21.838], [3.088, 10.275, 23.429], [3.971, 5.437, 15.959], [10.395, 3.662, 16.281], [8.308, 7.067, 18.559], [6.816, 8.687, 18.489], [3.088, 6.775, 23.432], [5.754, 8.529, 22.331], [4.371, 10.296, 19.643], [3.198, 7.74, 16.912], [6.958, 4.259, 17.302], [2.007, 9.024, 17.885], [1.255, 7.754, 14.889], [8.082, 8.873, 15.162], [1.007, 8.023, 12.269], [5.044, 7.339, 15.944], [2.307, 5.832, 17.019], [2.677, 2.715, 19.544], [9.72, 5.02, 17.671], [10.5, 0.627, 16.131], [1.062, 5.148, 15.392], [9.036, 4.724, 15.048], [0.144, 9.929, 17.857], [5.65, 8.566, 20.216], [2.529, 9.04, 14.664], [10.444, 6.452, 14.382], [9.22, 2.177, 15.496], [6.448, 3.001, 14.589], [8.243, 3.189, 13.92], [3.859, 2.426, 15.266], [6.836, 9.542, 14.061], [2.825, 1.967, 13.63], [2.16, 10.278, 13.138], [3.163, 5.484, 18.854], [7.818, 4.416, 12.304]]}, "structure_after_r2SCAN": {"cell_angstrom": [10.5, 10.5, 29.0], "elements": "O Si O O Si Si O O O O O Si O Si O Si O O Si O O O O Si Si O Si O Si O Si O O O Si Si O O Si O O O Si O Si O Si Si Si O O O Si Si O O O Si O O O O O O O Si O O O O O O O O O Hf Hf O O O O O O O O Hf O O O O O O O Hf O O O O O O Hf Hf O O O O Hf O Hf Hf O O O Hf Hf O O O O Hf O O O Hf O Hf O O O Hf Hf Hf O Hf O Hf O Hf Hf Hf Hf O O Hf O Ga O Zr Zr O O Zr O O O O Ga Zr O O Zr O O Zr O O O", "tags": "10000011001001100010110110111100101010111001000100110000111000100000101021221112222212211222121221111221111112211112122111212222222222111122111111111111111111111111111", "positions_angstrom": [[8.455, 9.155, 9.538], [5.124, 1.172, 6.166], [5.323, 3.706, 8.504], [8.865, 1.651, 5.868], [7.66, 2.62, 6.387], [10.136, 1.412, 6.839], [7.899, 0.69, 12.217], [3.788, 0.649, 10.177], [8.237, 4.099, 6.135], [4.528, 6.225, 8.51], [2.018, 10.254, 15.972], [8.641, 9.618, 7.995], [7.549, 8.554, 5.144], [5.003, 0.973, 11.178], [4.439, 1.668, 12.506], [0.167, 6.698, 8.53], [8.772, 8.165, 7.293], [3.753, 8.69, 8.971], [2.967, 10.049, 9.355], [9.89, 0.076, 7.717], [9.329, 4.26, 10.041], [5.669, 10.073, 11.624], [0.75, 8.021, 7.733], [0.62, 6.708, 11.375], [1.235, 9.622, 11.902], [2.434, 0.303, 8.029], [7.596, 8.0, 10.336], [8.001, 6.43, 10.382], [2.16, 4.066, 10.92], [3.396, 4.256, 9.917], [5.025, 7.752, 8.554], [9.002, 6.321, 5.325], [6.054, 1.833, 10.253], [10.246, 2.674, 7.867], [9.384, 1.159, 11.748], [6.013, 2.256, 8.7], [10.325, 10.355, 11.925], [3.163, 4.462, 7.106], [10.122, 2.925, 9.511], [2.361, 3.388, 12.371], [7.699, 8.496, 11.865], [3.552, 1.296, 5.785], [1.809, 5.321, 6.804], [9.752, 2.386, 12.693], [9.44, 5.14, 6.353], [1.423, 5.681, 8.357], [2.34, 0.419, 6.42], [8.642, 5.187, 11.191], [8.935, 7.883, 5.685], [7.305, 10.165, 7.271], [1.794, 9.625, 10.396], [1.758, 5.625, 11.256], [4.047, 4.688, 8.498], [1.264, 8.144, 6.184], [5.156, 1.198, 7.803], [0.493, 4.634, 6.084], [6.137, 7.99, 9.673], [7.012, 9.841, 12.486], [9.446, 1.612, 10.177], [9.471, 5.82, 7.831], [0.996, 1.225, 6.014], [10.416, 8.448, 5.281], [9.879, 5.959, 12.183], [2.024, 6.709, 5.938], [6.22, 2.295, 5.675], [6.49, 9.203, 6.223], [7.465, 2.416, 7.992], [5.609, 8.139, 7.078], [10.465, 7.195, 10.012], [2.268, 9.375, 5.897], [1.108, 3.158, 10.093], [5.518, 10.246, 5.488], [4.272, 5.089, 23.745], [4.487, 3.046, 17.599], [6.757, 10.338, 21.978], [8.232, 3.339, 23.365], [10.037, 6.713, 19.301], [10.518, 2.156, 17.661], [9.472, 9.935, 15.024], [1.507, 3.335, 21.979], [4.274, 8.587, 23.742], [6.754, 3.34, 21.982], [9.479, 3.347, 21.777], [4.275, 1.588, 23.742], [0.337, 5.062, 20.094], [5.642, 5.089, 22.272], [4.232, 10.34, 21.785], [1.708, 3.857, 17.355], [6.357, 5.856, 15.36], [1.507, 6.835, 21.981], [1.832, 1.583, 23.792], [9.527, 1.59, 23.731], [6.882, 8.306, 16.424], [0.393, 5.086, 22.264], [0.896, 7.213, 17.922], [7.086, 8.59, 23.793], [1.832, 5.083, 23.794], [0.183, 1.552, 20.168], [5.37, 5.124, 20.161], [2.839, 0.456, 18.295], [4.444, 3.418, 19.616], [0.396, 8.584, 22.262], [4.228, 6.841, 21.787], [8.009, 10.112, 19.038], [5.231, 1.637, 20.093], [3.077, 8.602, 19.452], [2.789, 2.11, 17.02], [4.172, 8.377, 14.431], [5.47, 3.989, 15.942], [0.397, 1.585, 22.261], [7.087, 1.588, 23.792], [5.381, 10.037, 17.982], [1.337, 2.161, 15.307], [9.784, 10.33, 19.639], [7.912, 5.878, 16.767], [1.832, 8.586, 23.793], [0.081, 8.543, 20.094], [6.756, 6.838, 21.983], [1.509, 10.336, 21.976], [4.312, 6.843, 19.627], [8.901, 7.239, 15.314], [5.469, 7.026, 18.0], [9.525, 5.091, 23.738], [0.722, 3.247, 19.271], [9.527, 8.587, 23.733], [8.233, 6.837, 23.366], [4.227, 3.344, 21.787], [9.48, 6.839, 21.777], [7.085, 5.088, 23.795], [2.978, 3.334, 23.371], [8.233, 10.337, 23.363], [5.644, 1.588, 22.271], [9.483, 10.339, 21.777], [2.979, 10.334, 23.368], [3.947, 5.46, 15.924], [10.388, 3.702, 16.189], [8.256, 7.086, 18.483], [6.758, 8.706, 18.432], [2.979, 6.834, 23.371], [5.645, 8.589, 22.27], [4.324, 10.339, 19.571], [3.154, 7.798, 16.805], [6.939, 4.252, 17.243], [1.963, 9.058, 17.814], [1.199, 7.806, 14.841], [8.036, 8.89, 15.132], [1.001, 8.006, 12.245], [5.015, 7.335, 15.872], [2.268, 5.88, 16.96], [2.588, 2.765, 19.43], [9.685, 5.03, 17.598], [10.486, 0.659, 16.065], [1.046, 5.199, 15.315], [9.028, 4.754, 14.951], [0.117, 9.988, 17.804], [5.59, 8.599, 20.152], [2.528, 9.034, 14.643], [10.404, 6.499, 14.337], [9.205, 2.21, 15.434], [6.426, 3.002, 14.541], [8.214, 3.206, 13.869], [3.847, 2.45, 15.256], [6.795, 9.568, 14.026], [2.835, 1.946, 13.635], [2.162, 10.269, 13.103], [3.101, 5.534, 18.799], [7.768, 4.416, 12.242]]}, "run_times": ["melt and quench of 2 cells with the learned potential PET-MAD, 64 runs (167 atoms): 3,161 to 8,061 s each on 4 vCPUs (AMD EPYC).", "r²SCAN relaxation, 128 runs (167 atoms): 102 to 1,540 s each on 16 vCPUs (AMD EPYC, Intel Xeon).", "HSE06 single point, 4 runs (167 atoms): 429 to 644 s each on 16 vCPUs (AMD EPYC)."]}